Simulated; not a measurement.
{"formula": "K2PtAs2", "space_group": "Cmcm", "property": "relaxed structure and formation energy", "method": {"name": "r²SCAN+rVV10", "program": "our DFT code", "known_error": "On compounds with a large volume per atom in our tests, it missed measured formation enthalpies by 0.06 eV per atom and volumes by 1.7% on average. Its competing phases and elements may have used any of our builds. Put on one zero, their energies agreed within 0.13 meV per atom in nine of ten, but about one magnetic run in fifty ended in another state."}, "notes": ["A learned potential took the relaxation's first steps, and DFT finished it. No distortion of lower symmetry was looked for, except any that an order of spins or orbitals brings, so the crystal may be unstable against one.", "The values with spin–orbit coupling rest on a further run, with no atom moved. All the others leave it out. In our tests on six compounds, our DFT code and VASP differed by 0.01 eV per atom on average in the coupling's effect on the formation energy.", "The hull is built from a list of measured and predicted phases of these elements, in the same method. Most of those were relaxed by a learned potential and then loosely by DFT, which in a few left the potential's cell as it was.", "In our tests the cohesive energies of 22 transition metals missed by 0.4 eV per atom on average, and a compound carries its elements' errors in proportion.", "A label such as K1 counts that element's sites, in the structure's order.", "The formation energy is relative to bcc K, fcc Pt and grey As.", "Our list of phases has no other structure of this formula, so none was compared."], "caution": "Some of these results are doubtful; see the notes after them.", "values": {"formation_energy_eV_per_atom": -0.597, "energy_above_hull_meV_per_atom": 8, "cohesive_energy_eV_per_atom": 3.41, "band_gap_eV": 0.29, "gap_is_direct": false, "least_direct_gap_eV": 0.33, "density_g_per_cm3": 5.15, "volume_Å3_per_atom": 27.29, "magnetic_order": "none", "formation_energy_with_spin_orbit_eV_per_atom": -0.581, "band_gap_with_spin_orbit_eV": 0.32, "least_direct_gap_with_spin_orbit_eV": 0.37, "dimensions_of_bonding": 3, "is_polar": false, "nearest_neighbours_Å": {"As–As": 2.43, "Pt–As": 2.51, "K–Pt": 3.27, "K–As": 3.29}, "neighbours": {"K1": "2 Pt at 3.27 Å, 6 As (2 at 3.29 and 4 at 3.50 Å) and 2 K at 3.62 Å", "K2": "6 As (2 at 3.38 and 4 at 3.62 Å) and 2 K at 3.62 Å", "Pt": "4 As at 2.51 Å, 2 Pt at 3.01 Å and 2 K at 3.27 Å", "As": "1 As at 2.43 Å, 2 Pt at 2.51 Å and 6 K at 3.29 to 3.62 Å"}, "lowest_mixture_of_other_formulas": [{"formula": "KPtAs", "space_group": "P2_13", "share_of_atoms": 0.6, "formation_energy_eV_per_atom": -0.613, "structure_is_from": "our own calculations"}, {"formula": "KAs", "space_group": "P2_12_12_1", "share_of_atoms": 0.4, "formation_energy_eV_per_atom": -0.592, "structure_is_from": "the Materials Project"}], "energy_above_that_mixture_meV_per_atom": 8}, "structure": {"cell": {"a": 6.339, "b": 14.304, "c": 6.02}, "sites": [["K", "4c", 0, 0.203, 0.25], ["K", "4c", 0, 0.5806, 0.25], ["Pt", "4a", 0, 0, 0], ["As", "8g", 0.1913, 0.888, 0.25]], "relaxed_in": "r²SCAN+rVV10", "before_relaxation": {"source": "a calculated one from the Materials Project", "space_group": "Cmcm", "cell": {"a": 6.447, "b": 14.311, "c": 6.125}, "sites": [["K", "4c", 0, 0.203, 0.25], ["K", "4c", 0, 0.5805, 0.25], ["Pt", "4a", 0, 0, 0], ["As", "8g", 0.1884, 0.8895, 0.25]]}}, "notes_on_the_results": {"notes": ["With a gap as narrow as this crystal's, r²SCAN+rVV10 can put the wrong valley lowest, as it does in Ge.", "Through its 4 As, Pt shares edges with 2 Pt. That count leaves out K.", "The relaxed crystal is itself among the listed phases, one from the Materials Project, and the Materials Project or the COD lists a sample in its space group.", "No moments survive from a start with parallel spins.", "The band gap is indirect, from a point near k = (0.4, 1, 0) to a point near k = (0.52, 0.07, 0.31). The least direct gap lies at a point near k = (0.49, 0.01, 0). Here k is in the reciprocal axes of the conventional cell.", "Spin–orbit coupling changes the gap by at most a third, and on average narrows the direct gaps by under a third of the least one, so the bands are taken not to be inverted by it.", "In r²SCAN+rVV10, a gap as narrow as this crystal's is often half the real one, or less."]}, "run_times": {"relaxation_and_ground_state": ["Our DFT code, r²SCAN+rVV10 single point, 6 runs (10 atoms): from 15 s (48 k-points, light settings) to 23 s (144 k-points) on 4 vCPUs (AMD EPYC), summing to 1.9 min.", "Our DFT code, r²SCAN+rVV10 relaxation (10 atoms, 64 k-points, 5 steps): 11 s on 16 vCPUs (AMD EPYC).", "Our DFT code, r²SCAN+rVV10 single point with band energies, 2 runs (10 atoms, 96 k-points): 9 s (bands at 46 k-points) and 13 s (bands at 98 k-points) on 16 vCPUs (AMD EPYC).", "Our DFT code, r²SCAN+rVV10 single point with band energies, 2 runs (10 atoms, 96 k-points): 21 s (bands at 10 k-points) and 28 s (bands at 25 k-points) on 4 vCPUs (AMD EPYC).", "Our DFT code, r²SCAN+rVV10+SOC single point with band energies, 2 runs (10 atoms, 48 k-points): 12 s (with a search for the band edges over many further k-points) and 24 s (bands at 11 k-points) on 16 vCPUs (AMD EPYC).", "Together these used 29 vCPU-minutes."]}}